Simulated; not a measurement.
{"formula": "Y2FePdC", "space_group": "P4/mmm", "property": "magnetic ground state among collinear orders", "method": {"name": "r²SCAN", "program": "dft", "known_error": "On metals of V to Ni other than oxides and halides in our tests, it told rightly whether a magnet has a net moment or is an antiferromagnet in 82 of 96, made strong magnets' net moments 14% too large on average, and gave moments to 13 of 22 that have no magnetic order. Its competing phases and elements may have used any of our builds. Put on one zero, their energies agreed within 0.13 meV per atom in nine of ten, but about one magnetic run in fifty ended in another state."}, "notes": ["The moments are spins alone, and a site's is that within a sphere whose radius is about 0.4 of its atom's shortest bond.", "r²SCAN puts the magnetic metals Cr, Fe and Co too low in energy beside many of their compounds, so one that has been made can seem unstable, most of all where that element is among its competing phases.", "Plain r²SCAN's moments in the antiferromagnetic metals that we tested were about right where the measured ones are large, but 1 to 2 μB too high where those are about 2 μB or less. Plain r²SCAN also gives moments, small or large, to many metals that have no magnetic order."], "caution": "Some of these results are doubtful; see the notes after them.", "structure": {"cell": {"a": 4.959, "c": 3.69}, "sites": [["Y", "2e", 0, 0.5, 0.5], ["Fe", "1a", 0, 0, 0], ["Pd", "1c", 0.5, 0.5, 0], ["C", "1b", 0, 0, 0.5]], "relaxed_in": "r²SCAN", "starting_structure": "a calculated one from the Alexandria database"}, "values": {"magnetic_order": "antiferromagnetic", "kind_of_order_is_decided_in_this_method": true, "net_moment_μB_per_formula_unit": 0.0, "site_moments_μB": {"Fe": [1.97, -1.97], "Pd": [0.03, -0.03]}, "list_of_orders": [{"order": "the ground state's order (spins opposed in all of the Fe–Fe pairs at 3.64 Å and none at 4.97 Å)", "energy_meV_per_magnetic_atom": -186}, {"order": "spins opposed in all of the Fe–Fe pairs at 3.64 Å and half at 4.97 Å", "energy_meV_per_magnetic_atom": -160}, {"order": "spins opposed in all of the Fe–Fe pairs at 3.64 Å and all at 4.97 Å", "energy_meV_per_magnetic_atom": -158}, {"order": "spins opposed in half of the Fe–Fe pairs at 3.64 Å and none at 4.97 Å", "energy_meV_per_magnetic_atom": -92}, {"order": "parallel spins (1.4 μB on Fe)", "energy_meV_per_magnetic_atom": 0}]}, "ground_state": {"method": "r²SCAN", "program": "dft", "energy_above_hull_meV_per_atom": 40}, "notes_on_the_results": {"notes": ["By their coarse meshes of k-points, the list's energies can be several meV off.", "Spins are opposed in all of the Fe–Fe pairs at 3.69 Å and in none at 4.96 Å. The spins form alternating (001) layers, 3.7 Å apart.", "This is the lowest state found from 15 collinear starts. The list's distances and energies, per Fe, are from rougher runs with fewer k-points, on the structure relaxed from parallel spins. With the two compared states relaxed and with the full k-points, this state lies 203 meV per Fe below parallel spins. The list leaves out further states, from −69 up."]}}